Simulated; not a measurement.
{"formula": "La3Ga5HfO14", "space_group": "P321", "property": "effective masses", "method": {"name": "r²SCAN without spin–orbit coupling or phonons, as the bare bands' conductivity masses, averaged over each edge's carriers at 300 K", "program": "The DFT code and BoltzTraP2 26.3.1", "known_error": "We have no test on bands as narrow as its holes', whose masses depend strongly on the functional, and whose real carriers often hop as small polarons, while in our tests the electrons' masses of 12 semiconductors were 8% off HSE06's."}, "notes": ["A carrier's mass is the harmonic mean over directions.", "The distance to the next band is the least at one k-point, among the states within 0.1 eV of the edge.", "Coordinates of k are in the reciprocal axes of the conventional cell.", "The remaining notes are on the crystal's structure and ground state.", "The gap in r²SCAN is typically 20 to 30% too narrow, by our tests."], "structure": {"cell": {"a": 8.297, "c": 5.16}, "sites": [["La", "3e", 0.4264, 0, 0], ["Ga", "2d", "1/3", "2/3", 0.469], ["Ga", "3f", 0.7536, 0, 0.5], ["Hf", "1a", 0, 0, 0], ["O", "2d", "1/3", "2/3", 0.8185], ["O", "6g", 0.0829, 0.2281, 0.7568], ["O", "6g", 0.1469, 0.6879, 0.3034]], "relaxed_in": "r²SCAN", "starting_structure": "a calculated one from the Materials Project"}, "values": {"electron_mass_mₑ": 0.45, "electron_masses_by_direction_mₑ": {"in the ab plane": 0.48, "along c": 0.39}, "electron_density_of_states_mass_mₑ": 0.44, "effective_density_of_conduction_states_at_300_K_per_cm3": 7.3e+18, "conduction_bottom_at": "Γ", "distance_to_the_next_conduction_band_eV": 0.87, "hole_mass_mₑ": 4.1, "hole_masses_by_direction_mₑ": {"in the ab plane": 7.3, "along c": 2.1}, "hole_density_of_states_mass_mₑ": 8.9, "effective_density_of_valence_states_at_300_K_per_cm3": 6.7e+20, "valence_top_at": "near k = (0, 0, 0.44)", "distance_to_the_next_valence_band_eV": 0.0}, "ground_state": {"method": "r²SCAN", "program": "dft", "energy_above_hull_meV_per_atom": 2, "magnetic_order": "none"}, "run_times": {"this_property": ["r²SCAN single point with band energies, 5 runs (23 atoms, 36 k-points): from 13 s (bands at 31 k-points) to 69 s (bands at 320 k-points) on 16 vCPUs (AMD EPYC), summing to 3.5 min.", "r²SCAN single point with band energies (23 atoms, 36 k-points, bands at 1 k-point): 19 s on 4 vCPUs (AMD EPYC).", "BoltzTraP2, band interpolation and Boltzmann transport (23 atoms, 9 bands, 308 irreducible k-points): 7 s on 4 vCPUs (AMD EPYC).", "Together these used 58 vCPU-minutes."]}}